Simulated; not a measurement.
{"formula": "AgPtAsO6", "space_group": "P-31c", "property": "magnetic ground state among collinear orders", "method": {"name": "r²SCAN", "program": "dft", "known_error": "On oxides and halides that come out as metals without a U in our tests, it told rightly whether a magnet has a net moment or is an antiferromagnet in 25 of 44, and gave moments to 32 of 38 that have no magnetic order. Its competing phases and elements may have used one too. Put on one zero, their energies agreed within 0.13 meV per atom in nine of ten, but about one magnetic run in fifty ended in another state."}, "notes": ["The moments are spins alone, and a site's is that within a sphere whose radius is about 0.4 of its atom's shortest bond.", "The values with spin–orbit coupling rest on a further run, with no atom moved and the spins started along c. All the others leave it out.", "Without a U, r²SCAN can turn an insulating oxide or halide with moments into a metal.", "r²SCAN can give a metal moments that are too large, or that the real one lacks, and can choose the wrong order."], "caution": "Some of these results are doubtful; see the notes after them.", "values": {"magnetic_order": "antiferromagnetic", "kind_of_order_is_decided_in_this_method": true, "net_moment_μB_per_formula_unit": 0.0, "site_moments_μB": {"Ag": [0.43, -0.43], "O": [0.07, -0.07]}, "with_spin_orbit": {"sizes_of_spin_moments_μB": {"Ag": 0.41}}, "without_it_on_the_same_k_points": {"sizes_of_spin_moments_μB": {"Ag": 0.42}}, "list_of_orders": [{"order": "the ground state's order (spins opposed in all of the Ag–Ag pairs at 4.65 Å and none at 5.04 Å)", "energy_meV_per_magnetic_atom": -20}, {"order": "spins opposed in half of the Ag–Ag pairs at 4.65 Å and 2/3 at 5.04 Å", "energy_meV_per_magnetic_atom": -6.9}, {"order": "spins opposed in all of the Ag–Ag pairs at 4.65 Å and 2/3 at 5.04 Å (0.3 μB on Ag)", "energy_meV_per_magnetic_atom": -5.0}, {"order": "no moments", "energy_meV_per_magnetic_atom": 0}]}, "structure": {"cell": {"a": 5.041, "c": 9.232}, "sites": [["Ag", "2b", 0, 0, 0], ["Pt", "2c", "1/3", "2/3", 0.25], ["As", "2d", "2/3", "1/3", 0.25], ["O", "12i", 0.0185, 0.379, 0.6369]], "relaxed_in": "r²SCAN", "starting_structure": "a calculated one from the Alexandria database"}, "ground_state": {"method": "r²SCAN", "program": "dft", "energy_above_hull_meV_per_atom": 60}, "notes_on_the_results": {"notes": ["By their coarse meshes of k-points, the list's energies can be several meV off.", "Spins are opposed in all of the Ag–Ag pairs at 4.62 Å and in none at 5.04 Å. The spins form alternating (001) layers, 4.6 Å apart.", "This is the lowest state found from 11 collinear starts. The list's distances and energies, per Ag, are from rougher runs with fewer k-points, on the structure relaxed from parallel spins. With the two compared states relaxed and with the full k-points, this state lies 22 meV per Ag below the state without moments."]}}